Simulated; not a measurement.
{"formula": "CrCoGe", "space_group": "Pnma", "property": "effective masses", "method": {"name": "r²SCAN without spin–orbit coupling or phonons, as the bare bands' conductivity masses, averaged over each edge's carriers at 300 K", "program": "The DFT code and BoltzTraP2 26.3.1"}, "notes": ["A carrier's mass is the harmonic mean over directions.", "The distance to the next band is the least at one k-point, among the states within 0.1 eV of the edge.", "The moments are held in their order, which a real crystal may have lost at 300 K. Another order, even of nearly the same energy, can halve or double a heavy mass.", "Coordinates of k are in the reciprocal axes of the conventional cell.", "The remaining notes are on the crystal's structure and ground state.", "r²SCAN can choose the wrong magnetic order, or give one to a crystal that really has none."], "caution": "Some of these results are doubtful; see the notes after them.", "values": {"electron_mass_mₑ": 3.7, "electron_masses_by_direction_mₑ": {"along c": 2.6, "along b": 3.3, "along a": 7.6}, "electron_density_of_states_mass_mₑ": 7.2, "effective_density_of_conduction_states_at_300_K_per_cm3": 4.9e+20, "conduction_bottom_at": "Γ", "distance_to_the_next_conduction_band_of_its_spin_eV": 0.0, "hole_mass_mₑ": 1.6, "hole_masses_by_direction_mₑ": {"along c": 1.3, "along a": 1.6, "along b": 2.0}, "hole_density_of_states_mass_mₑ": 1.9, "effective_density_of_valence_states_at_300_K_per_cm3": 6.5e+19, "valence_top_at": "zone-boundary point k = (0.5, 0, 0)", "distance_to_the_next_valence_band_of_its_spin_eV": 0.17}, "structure": {"cell": {"a": 5.996, "b": 3.782, "c": 6.903}, "sites": [["Cr", "4c", 0.02, 0.25, 0.188], ["Co", "4c", 0.1476, 0.25, 0.5596], ["Ge", "4c", 0.2676, 0.25, 0.8784]], "relaxed_in": "r²SCAN", "starting_structure": "a calculated one from the Open Quantum Materials Database"}, "ground_state": {"method": "r²SCAN", "program": "dft", "energy_above_hull_meV_per_atom": 0, "magnetic_order": "antiferromagnetic"}, "notes_on_the_results": {"notes": ["HSE06 leaves no gap, so the real crystal may be a semimetal without these band edges.", "The remaining notes are on the crystal's structure and ground state.", "Calculated moments can open a gap as narrow as this crystal's in one that is really a metal, as r²SCAN's do in TaSe₂, though a real gap may also be wider."], "on_the_method": {"known_error": "We have no test on magnets or on bands as narrow as its electrons', whose masses depend strongly on the functional, and whose real carriers often hop as small polarons."}}, "run_times": {"this_property": ["r²SCAN single point with band energies, 5 runs (12 atoms, 240 k-points, spin-polarised): from 30 s (bands at 69 k-points) to 2.1 min (bands at 320 k-points) on 16 vCPUs (Intel Xeon), summing to 7.6 min.", "r²SCAN single point with band energies (12 atoms, 240 k-points, bands at 2 k-points, spin-polarised): 89 s on 4 vCPUs (Intel Xeon).", "BoltzTraP2, band interpolation and Boltzmann transport (12 atoms, 14 bands, 568 irreducible k-points): 10 s on 4 vCPUs (Intel Xeon).", "Together these used 2.1 vCPU-hours."]}}